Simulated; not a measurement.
{"formula": "HfZr3O8", "space_group": "P1", "property": "Seebeck coefficient against doping and temperature", "of": {"carriers": "holes"}, "method": {"name": "Boltzmann equation at a constant relaxation time, on HSE06's bands with spin–orbit coupling, as our own script fitted them to its levels and r²SCAN's", "program": "The DFT code and BoltzTraP2 26.3.1"}, "notes": ["BoltzTraP2 interpolated the bands from 425 k-points that symmetry leaves distinct, and misses further points near the edges by about 1 meV.", "Each mass is that of one parabolic band with as many holes and the same conductivity or Seebeck coefficient.", "The values without an axis are for grains of all orientations side by side. In so low a symmetry the axes are the conductivity's principal ones, which are found anew at each doping and temperature.", "While one sign of carrier conducts, the coefficient depends on how the relaxation time changes with energy, and not on its length. The second set of values has scattering in proportion to the density of states, which in doped crystals missed measurements by more, nearly always falling short, and sometimes had the wrong sign.", "Doping only moves the Fermi level in the static crystal's bands, which is crude at 10²¹ per cm³. Phonon drag and polarons are left out, and whether the crystal can be so doped or so heated isn't calculated.", "The remaining notes are on the crystal's structure and ground state.", "The gap in r²SCAN is typically 20 to 30% too narrow, by our tests."], "caution": "Some of these results are doubtful; see the notes after them.", "structure": {"cell": {"a": 5.062, "b": 5.088, "c": 5.276, "alpha": 89.92, "beta": 89.98, "gamma": 89.85}, "sites": [["Hf", "1a", 0, 0, 0], ["Zr", "1a", 0.0015, 0.4996, 0.5627], ["Zr", "1a", 0.534, 0.9992, 0.501], ["Zr", "1a", 0.5339, 0.4999, 0.0624], ["O", "1a", 0.1996, 0.8585, 0.6688], ["O", "1a", 0.2, 0.3551, 0.8999], ["O", "1a", 0.3337, 0.8597, 0.1672], ["O", "1a", 0.3392, 0.361, 0.4006], ["O", "1a", 0.732, 0.7508, 0.8025], ["O", "1a", 0.7329, 0.2495, 0.7626], ["O", "1a", 0.8059, 0.7519, 0.3005], ["O", "1a", 0.807, 0.2502, 0.261]], "relaxed_in": "r²SCAN", "starting_structure": "an ordered model of a disordered alloy, made by putting other elements into a structure from the Materials Project or the Crystallography Open Database and relaxing it with the learned potential PET-OMat"}, "values": {"net_doping_per_cm3": [1e+18, 1e+19, 1e+20, 1e+21], "seebeck_coefficient_microvolt_per_K": {"300 K": [614, 417, 231, 109], "600 K": [752, 554, 360, 189], "900 K": [823, 625, 428, 240]}, "seebeck_coefficient_with_scattering_by_density_of_states_microvolt_per_K": {"300 K": [536, 339, 151, 28], "600 K": [646, 448, 254, 91], "900 K": [721, 523, 326, 148]}, "seebeck_coefficient_by_axis_microvolt_per_K": {"best conducting": {"300 K": [619, 422, 236, 118], "600 K": [760, 562, 368, 196], "900 K": [823, 625, 427, 238]}, "second": {"300 K": [612, 415, 229, 99], "600 K": [731, 533, 338, 162], "900 K": [796, 598, 400, 213]}, "third": {"300 K": [592, 394, 202, 66], "600 K": [747, 550, 358, 223], "900 K": [890, 692, 497, 325]}}, "conductivity_over_relaxation_time_1e18_per_ohm_m_s": {"300 K": [0.013, 0.13, 1.3, 10], "600 K": [0.01, 0.1, 1.0, 8.9], "900 K": [0.0084, 0.084, 0.83, 7.8]}, "conductivity_over_relaxation_time_by_axis_1e18_per_ohm_m_s": {"best conducting": {"300 K": [0.025, 0.25, 2.4, 20], "600 K": [0.02, 0.2, 2.0, 18], "900 K": [0.017, 0.17, 1.7, 16]}, "second": {"300 K": [0.011, 0.11, 1.1, 8.4], "600 K": [0.008, 0.08, 0.78, 6.6], "900 K": [0.0058, 0.058, 0.58, 5.1]}, "third": {"300 K": [0.0039, 0.039, 0.36, 1.9], "600 K": [0.0024, 0.024, 0.23, 1.9], "900 K": [0.0023, 0.023, 0.23, 2.2]}}, "fermi_level_below_the_valence_band_top_eV": {"300 K": [-0.12, -0.06, 0.01, 0.11], "600 K": [-0.31, -0.19, -0.07, 0.07], "900 K": [-0.53, -0.36, -0.18, 0.02]}, "conductivity_mass_in_electron_masses": {"300 K": [2.1, 2.1, 2.2, 2.8], "600 K": [2.8, 2.8, 2.8, 3.1], "900 K": [3.4, 3.4, 3.4, 3.6]}, "seebeck_mass_in_electron_masses": {"300 K": [2.5, 2.6, 2.7, 4.0], "600 K": [3.7, 3.7, 3.8, 4.4], "900 K": [4.3, 4.3, 4.3, 4.5]}, "highest_power_factor_over_relaxation_time_1e10_W_per_m_K2_s": {"300 K": 12, "600 K": 32, "900 K": 45}, "doping_at_that_power_factor_per_cm3": {"300 K": 1e+21, "600 K": 1e+21, "900 K": 1e+21}, "seebeck_coefficient_at_that_power_factor_microvolt_per_K": {"300 K": 109, "600 K": 189, "900 K": 240}, "gap_of_these_bands_eV": 5.52}, "ground_state": {"method": "r²SCAN", "program": "dft", "energy_above_hull_meV_per_atom": 18, "magnetic_order": "none"}, "notes_on_the_results": {"notes": ["The bands are r²SCAN's, corrected by a fit to HSE06's own levels at 49 k-points. Near the edges the fit misses a point that is left out of it by about 3 meV, on average.", "The bands have a gap of 5.52 eV, against a gap of 4.42 eV in r²SCAN with spin–orbit coupling.", "Within 0.3 eV of their top, the valence bands have maxima at Γ (one valley), at Γ (one valley, 0.10 eV lower), at a point near k = (0.38, 0, 0) (2 valleys, with one spin, 0.18 eV lower), at the zone-boundary point k = (0.5, 0, 0) (one valley, with one spin, 0.18 eV lower) and further off at other points. Here k is in the reciprocal axes of the conventional cell. Valleys with a barrier of under 15 meV between them count as one. Where the coupling parts the spins, a valley that is named for a point may lie beside it.", "The highest power factor is sought among the dopings of 10¹⁷ to 10²¹ per cm³ that give the coefficient the carriers' own sign, and leave the Fermi level within 0.5 eV of the gap. At 300, 600 and 900 K it is still rising at one of those limits."], "on_the_method": {"known_error": "In our only tests with gaps over 1 eV in r²SCAN, on three oxides and TiCoSb, whose gaps reach 2.2 eV, it fell short of all 14 measured coefficients, typically by a third."}}, "run_times": {"this_property": ["r²SCAN+SOC single point with band energies, 8 runs (12 atoms, 72 k-points): from 11 s (bands at 7 k-points) to 35 s (bands at 102 k-points) on 16 vCPUs (AMD EPYC), summing to 3.3 min.", "Gaussian-process model of a hybrid's correction to the bands, 3 runs: 4 to 6 s each on 4 vCPUs (AMD EPYC), summing to 15 s.", "HSE06+SOC single point with band energies, 2 runs (12 atoms, 36 k-points, light settings): 1.8 min (bands at 12 k-points) and 2.2 min (bands at 18 k-points) on 16 vCPUs (AMD EPYC).", "BoltzTraP2, band interpolation and Boltzmann transport (12 atoms, 26 bands, 425 irreducible k-points): 21 s on 4 vCPUs (AMD EPYC).", "BoltzTraP2, band interpolation and search for valleys (12 atoms, 26 bands, 425 irreducible k-points): 11 s on 4 vCPUs (AMD EPYC).", "Together these used 2.0 vCPU-hours."]}}